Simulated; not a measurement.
{"formula": "Hf2ZrFe2Pd2As4", "space_group": "Pm", "property": "Bader charges", "method": {"name": "r²SCAN, with Bader's analysis of the density", "program": "our DFT code", "known_error": "In our tests on over 100 crystals, our DFT code's and VASP's mean charges of an element differed by 0.01 e in the median, and by about 0.3 e at most, in perchlorates, where our DFT code's match a calculation with all the electrons."}, "notes": ["Sites are numbered by element in the order of the structure's list, and are given only where an element's atoms differ by 0.05 e or more.", "A Bader charge is not an oxidation state: in a salt it's usually smaller, and in an alloy it also counts how the atoms share the space.", "Our own script averages the atoms' charges, and gives any maximum of the density on a bond between two like atoms of a non-metal or metalloid to those atoms.", "Electrons between the atoms, as in an electride, count as an atom's unless the density has a maximum there.", "The values leave out spin–orbit coupling.", "The remaining notes are on the crystal's structure and ground state.", "r²SCAN puts the magnetic metals Cr, Fe and Co too low in energy beside many of their compounds, so one that has been made can seem unstable, most of all where that element is among its competing phases.", "r²SCAN can give a metal moments that are too large, or that the real one lacks, and can choose the wrong order."], "values": {"mean_charges_e": {"Hf": 1.68, "Zr": 1.58, "Fe": 0.12, "Pd": -0.52, "As": -1.04}, "charges_of_unlike_sites_e": {"Fe1": 0.16, "Fe2": 0.07, "Pd1": -0.43, "Pd2": -0.6, "As1": -0.94, "As2": -0.9, "As3": -1.23, "As4": -1.07}, "mean_basin_volumes_Å3": {"Hf": 13.9, "Zr": 13.8, "Fe": 12.7, "Pd": 18.5, "As": 21.7}}, "structure": {"cell": {"a": 6.575, "b": 3.831, "c": 7.585, "beta": 88.5}, "sites": [["Hf", "1a", 0, 0, 0], ["Hf", "1b", 0.4153, 0.5, 0.5024], ["Zr", "1a", 0.5055, 0, 0.1369], ["Fe", "1a", 0.5654, 0, 0.7782], ["Fe", "1b", 0.3466, 0.5, 0.8642], ["Pd", "1a", 0.1011, 0, 0.3829], ["Pd", "1b", 0.8027, 0.5, 0.2582], ["As", "1a", 0.1944, 0, 0.698], ["As", "1a", 0.7082, 0, 0.4717], ["As", "1b", 0.2123, 0.5, 0.1761], ["As", "1b", 0.7263, 0.5, 0.9186]], "relaxed_in": "r²SCAN", "starting_structure": "a calculated one from the Open Quantum Materials Database"}, "ground_state": {"method": "r²SCAN", "program": "our DFT code", "energy_above_hull_meV_per_atom": 49, "magnetic_order": "ferromagnetic"}, "run_times": {"this_property": ["Our DFT code, r²SCAN single point with Bader charges (11 atoms, 480 k-points, spin-polarised): 2.7 min on 16 vCPUs (AMD EPYC)."]}}